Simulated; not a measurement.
{"material": "Hf0.5Zr0.5O2 with Al on 12.5% of the cation sites and compensating vacancies on 3.12% of the O sites, as a (111) film at 0% biaxial strain", "series": ["Hf0.5Zr0.5O2 with 2n Al on cation sites and n anion vacancies, in a cell of 32 formula units, as a (111) film at 0% strain: the number n changes", "Fluorite oxides with 4 Al on cation sites and 2 anion vacancies, in a cell of 32 formula units, as a (111) film at 0% strain: the host changes", "Hf0.5Zr0.5O2 with 4 X on cation sites and 2 anion vacancies, in a cell of 32 formula units, as a (111) film at 0% strain: the element X changes", "Hf0.5Zr0.5O2 with 4 Al on cation sites and 2 anion vacancies, in a cell of 32 formula units, as a (111) film: the strain changes"], "method": "Plane-wave PAW DFT in our DFT code, with static nuclei, in a neutral periodic cell of 32 formula units, Hf14Zr14Al4O62. Structures were searched with the learned potential PET-MAD, which also proposed the steps, and relaxed on r²SCAN+rVV10's forces at the k-point (¼, ¼, ¼). Values in r²SCAN, PBEsol and LDA are each relaxed again in that functional, on its own lattice, and HSE06's are single points on the r²SCAN+rVV10 structures. Energies, gaps and charges are taken on four k-points that include Γ, after a search for lower electronic states, which also tries spin in the main method, and in the others if the gap is narrow. A gap is between the last filled and the first empty level there, a defect's included. The smooth cutoff is centred at 570 eV, or 510 eV in HSE06. The film is a bulk cell with no surfaces, whose plane is held at this strain from the same composition's stress-free polar phase (positive is tensile). It can stretch and shear out of that plane. The polar phase's long axis is a, its polar and spacer layers alternate along b, and its polar axis is c. Space groups are those of the pure oxides. The starting state was tested for a plateau by relaxing its atoms further, towards 0.001 eV/Å, and then its cell if they moved, and any fall of over 0.5 meV per formula unit was kept. The reversed states and any minimum on a route weren't tested so. The cations are in one fixed quasi-random arrangement. Coordinations are Hoppe's effective ones, with their weighted bond lengths. The dopants' and vacancies' sites aren't searched again in the reversed state, so it can differ in energy. Uniform reversal is a climbing elastic band on which the rows of anions along c are held in step, as is the ions' net shift along a and b. The atoms are otherwise free. A barrier is its top over the starting state. That top wasn't tested for a second unstable direction, so a lower way may lie beside it. The polarisation is half the charge that a reversal moves along c, by Berry phases. Those phases, and the images' and the reversed state's energies, are at (¼, ¼, ¼). The steepest slope is the field along c at which the band's own path would run downhill throughout. Nothing is relaxed in a field, so it only estimates the intrinsic coercive field. Real films switch by nuclei and moving walls, at lower fields.", "known_errors": ["The checks against measurements give mean differences, for r²SCAN+rVV10 unless another method is named. Our marks were set beforehand. A value's is in brackets, and changes between compositions or stresses have to be within 50% of their size, with 80% going the right way.", "The polarisation by the tetragonal route, against spontaneous ones inferred from Y-doped HfO2 films: 12% off on 3 values (mark 20%). This met our marks.", "That polarisation, against √3 times the remanent one of (111) HfO2 films with Ce, Y or Zr: 2.1 times as large on 5 values (mark 20%); the changes are 46% off; 2 of 2 go the right way. This missed our marks. A remanent value counts only the part of a film that is polar and switches.", "The steepest slope of a uniform reversal's energy against its polarisation, on the route where it's least, against the coercive fields along c of (111) HfO2 films with Ce, Y or Zr: 7.7 times as large on 5 values (mark 50%). This missed our marks. Films switch by nuclei and moving walls.", "Barriers have no measured values. Other dopants weren't checked, nor the effects of vacancies or strain.", "VASP's r²SCAN+rVV10 differs by 4% on 22 barriers (of 74 meV per formula unit on average).", "In undoped crystals, on 24 barriers (of 106 meV per formula unit on average), the differences from the RPA are 5% for r²SCAN+rVV10, 7% for r²SCAN, 5% for PBEsol, 9% for LDA and 12% for HSE06.", "The free path is searched twice, the second time harder, and the lower sound one is kept. ", "Our DFT code warns that the Berry phases' mesh is coarse, but 2×2×4 k-points changed 15 polarisations by 0.3% at most.", "Another quasi-random arrangement of the dopants changed 48 uniform barriers by 11% on average, and 37 meV per formula unit at most."], "doubts": ["Some of these results are doubtful; see the notes after them."], "starting_state": {"r²SCAN+rVV10": {"a_b_c_A": [5.227, 4.989, 5.038], "volume_per_cation_site_A3": 32.84, "by_element": {"Al": {"coordination": 5.0, "bond_A": 1.891, "bader_charge_e": 2.59}, "Hf": {"coordination": 6.4, "bond_A": 2.114, "bader_charge_e": 2.72}, "Zr": {"coordination": 6.3, "bond_A": 2.129, "bader_charge_e": 2.68}, "O": {"coordination": 3.1, "bond_A": 2.086, "bader_charge_e": -1.39}}, "mean_anion_shifts_from_fluorite_A": {"tetragonal_along_a": 0.363, "polar_along_c": 0.193, "antipolar_along_c": 0.245}, "mean_stress_in_the_plane_GPa": -0.3}, "gap_eV": {"r²SCAN+rVV10": 3.83, "HSE06": 4.94}}, "uniform_reversal": {"by the tetragonal structure": {"motion": "The threefold oxygens go back through their fluorite sites, and the same layers end polar.", "no_band_to_a_reversed_state": "In r²SCAN+rVV10 the reversed state relaxed to a structure nearer to the tetragonal phase. It ended 0.33 Å rms from the pure tetragonal phase, with 0 atoms over 0.7 Å from its sites, and 12% of the way to the antipolar phase.", "r²SCAN+rVV10": {"tetragonal_minimum": "a distorted one, in which only 19% of the Hf and Zr that could have eight bonds keep them", "anions'_mean_travel_against_the_cations_A": 0.148, "effective_charge_of_an_anion_over_that_travel_e": -1.85, "images": {"charge_switched_uC_per_cm2": [0.0, 5.3, 9.4, 17.7, 23.4, 25.5, 25.8], "energy_meV_per_formula_unit": [0.0, 2.9, 4.3, -1.3, -10.0, -19.7, -24.9], "largest_force_left_eV_per_A": 0.04}}, "top": {"r²SCAN+rVV10": {"a_b_c_A": [5.21, 5.002, 5.04], "angles_deg": [89.9, 90.1, 90.2], "volume_per_cation_site_A3": 32.83, "by_element": {"Al": {"coordination": 4.8, "bond_A": 1.879, "bader_charge_e": 2.59}, "Hf": {"coordination": 6.2, "bond_A": 2.103, "bader_charge_e": 2.72}, "Zr": {"coordination": 6.4, "bond_A": 2.133, "bader_charge_e": 2.69}, "O": {"coordination": 3.1, "bond_A": 2.08, "bader_charge_e": -1.39}}, "mean_anion_shifts_from_fluorite_A": {"tetragonal_along_a": 0.343, "polar_along_c": 0.138, "antipolar_along_c": 0.191}, "mean_stress_in_the_plane_GPa": -1.2}, "gap_eV": {"r²SCAN+rVV10": 4.09, "HSE06": 5.23}}}, "with the layers changing roles": {"motion": "The spacer layers turn polar as the polar ones turn into spacers. Halfway is the Pbcn structure, or the tetragonal one where the antipolar shift vanishes.", "no_band_to_a_reversed_state": "In r²SCAN+rVV10 the reversed state relaxed to a structure nearer to the tetragonal phase. It ended 0.33 Å rms from the pure tetragonal phase, with 0 atoms over 0.7 Å from its sites, and 11% of the way to the antipolar phase."}, "across the cation planes": {"motion": "The threefold oxygens go on through a plane of cations, by the Pbcm structure. That moves charge the opposite way to the other two routes.", "no_band_to_a_reversed_state": "In r²SCAN+rVV10 the reversed state relaxed to a structure nearer to the tetragonal phase. It ended 0.35 Å rms from the pure tetragonal phase, with 3 atoms over 0.7 Å from its sites, and 22% of the way to the polar phase."}}, "notes_on_the_results": {"doubts": ["In r²SCAN the stress-free polar phase wasn't kept, so it has no film.", "In LDA the stress-free polar phase wasn't kept, so it has no film.", "The cell that is listed as the polar phase is strongly distorted, and lies 25% of the way to the tetragonal phase. The other energies count from it.", "Of two searches for the stress-free polar phase, before any neutral vacancy was added, the less distorted cell was kept, which lay 25% of the way to another phase or variant. The other, at 27%, was 28 meV per formula unit lower in r²SCAN+rVV10."]}, "run_times": ["tighter r²SCAN+rVV10 relaxations of the phases in our DFT code, 6 runs (94 atoms): 60 to 133 s each on 8 vCPUs (AMD EPYC, AMD EPYC 9755).", "one route's r²SCAN+rVV10 relaxations and elastic bands in our DFT code, with starts and steps from PET-MAD, 3 runs (94 atoms): 378 to 1,101 s each on 8 vCPUs (AMD EPYC 9755).", "r²SCAN+rVV10 single points in our DFT code, with a search for lower electronic states and Bader charges (94 atoms): 1,061 s on 8 vCPUs (AMD EPYC 9755).", "the phases, bands and saddle relaxed again in r²SCAN, in our DFT code, with steps from PET-MAD (94 atoms): 178 s on 8 vCPUs (AMD EPYC 9755).", "the phases, bands and saddle relaxed again in PBEsol, in our DFT code, with steps from PET-MAD (94 atoms): 211 s on 8 vCPUs (AMD EPYC 9755).", "tighter PBEsol relaxations of the phases in our DFT code (94 atoms): 247 s on 8 vCPUs (Intel Xeon 6975P-C).", "PBEsol single points in our DFT code, with a search for lower electronic states (94 atoms): 105 s on 8 vCPUs (AMD EPYC 9755).", "the phases, bands and saddle relaxed again in LDA, in our DFT code, with steps from PET-MAD (94 atoms): 219 s on 8 vCPUs (AMD EPYC 9755).", "HSE06 single points in our DFT code, with a search for lower electronic states (94 atoms): 48 s on one H100.", "r²SCAN+rVV10 single points in our DFT code, with a search for lower electronic states and Berry phases (94 atoms): 402 s on 8 vCPUs (AMD EPYC 9755)."]}